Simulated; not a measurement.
{"formula": "Cs4PbNp3O12", "space_group": "Im-3m", "property": "relaxed structure and formation energy", "method": {"name": "r²SCAN+U (U = 1 eV on Np)", "program": "dft", "known_error": "On 18 oxides and halides of Np and Pu in our tests, each left out of the fit of its elements' energies, it missed measured formation enthalpies by 0.04 eV per atom on average, but, partly against estimated enthalpies, it put some halides 0.05 to 0.27 too low."}, "notes": ["A learned potential took the relaxation's first steps, and DFT finished it. No distortion of lower symmetry was looked for, except any that an order of spins or orbitals brings, so the crystal may be unstable against one.", "The values with spin–orbit coupling rest on a further run, with no atom moved and the spins started along c. All the others leave it out. Without spin–orbit coupling, the formation energy of a compound of Pb or Bi is probably too low.", "The hull is built from a list of measured and predicted phases of these elements, in the same method. Most of those were relaxed by a learned potential and then loosely by DFT, which in a few left the potential's cell as it was.", "The energies of the metals with a U, and of O₂, F₂ and Cl₂, each have a shift that is fitted to measured formation enthalpies.", "A label such as O1 counts that element's sites, in the structure's order.", "The formation energy is relative to bcc Cs, fcc Pb, Np's fitted energy and O₂'s fitted energy.", "Our list of phases has no other structure of this formula, so none was compared.", "The moments on neptunium are the spins alone, without the orbital moment, which opposes the spin and is usually as large or larger. The real moments on neptunium, and their order, may be quite different, or they may vanish.", "Neptunium has no stable isotope, so this crystal is radioactive.", "Its gap is called direct or indirect in the zone of the magnetic cell, which is twice as large as the crystal's primitive cell and folds its bands.", "The formation energy isn't corrected for spin–orbit coupling.", "In our tests on NpO₂ and PuO₂, the gap in r²SCAN+U was 0.9 to 1.4 eV too narrow (against the measured gaps in McCleskey et al., J. Appl. Phys. 113, 013515, 2013).", "With spin–orbit coupling a gap in r²SCAN+U is usually too narrow, so it needn't be nearer the real one than the gap without.", "r²SCAN+U can choose the wrong magnetic order, or give one to a crystal that really has none."], "caution": "Some of these results are doubtful; see the notes after them.", "values": {"formation_energy_eV_per_atom": -2.566, "energy_above_hull_meV_per_atom": 24, "band_gap_eV": 2.16, "gap_is_direct": false, "least_direct_gap_eV": 2.3, "density_g_per_cm3": 7.83, "volume_Å3_per_atom": 17.42, "magnetic_order": "antiferromagnetic", "kind_of_order_is_decided_in_this_method": true, "net_moment_μB_per_formula_unit": 0.0, "band_gap_with_spin_orbit_eV": 1.43, "dimensions_of_bonding": 3, "is_polar": false, "nearest_neighbours_Å": {"Np–O": 1.91, "Pb–O": 2.53, "Cs–O": 3.13}, "neighbours": {"Cs": "12 O (6 at 3.13 and 6 at 3.15 Å) [CsO₁₂ cuboctahedron]", "Pb": "6 O at 2.53 Å [PbO₆ octahedron]", "Np": "6 O (2 at 1.91 and 4 at 2.22 Å, the nearest two 180° apart) [NpO₆ octahedron, uneven bonds]", "O1": "2 Np at 2.22 Å (180° apart) and 4 Cs at 3.13 Å", "O2": "1 Np at 1.91 Å, 1 Pb at 2.53 Å and 4 Cs at 3.15 Å"}, "shortest_distances_of_other_pairs_Å": {"Cs–Pb": 3.84, "Cs–Np": 3.84}, "lowest_mixture_of_other_formulas": [{"formula": "Cs2NpO4", "space_group": "I4/mmm", "share_of_atoms": 0.7, "formation_energy_eV_per_atom": -2.649, "structure_is_from": "the Materials Project"}, {"formula": "PbNpO4", "space_group": "Pbcm", "share_of_atoms": 0.3, "formation_energy_eV_per_atom": -2.451, "structure_is_by_analogy": true}], "energy_above_that_mixture_meV_per_atom": 24}, "structure": {"cell": {"a": 8.865}, "sites": [["Cs", "8c", 0.25, 0.25, 0.25], ["Pb", "2a", 0, 0, 0], ["Np", "6b", 0, 0.5, 0.5], ["O", "12d", 0.25, 0, 0.5], ["O", "12e", 0.285, 0, 0]], "relaxed_in": "r²SCAN+U (U = 1 eV on Np)", "before_relaxation": {"source": "a calculated one from the Alexandria database", "space_group": "Im-3m", "cell": {"a": 8.945}, "sites": [["Cs", "8c", 0.25, 0.25, 0.25], ["Pb", "2a", 0, 0, 0], ["Np", "6b", 0, 0.5, 0.5], ["O", "12d", 0.25, 0, 0.5], ["O", "12e", 0.2845, 0, 0]]}}, "notes_on_the_results": {"notes": ["Through its 6 O, Pb shares corners with 6 Np. Through its 6 O, Np shares corners with 2 Pb and 4 Np (Np–O–Np 180°). That count leaves out Cs.", "Occupations of the f shells' natural orbitals, out of 1 for each spin, with U = 1 eV on Np: Np, majority 1.00, 0.50, 0.29 × 2, 0.16 × 2, 0.10 and minority 0.41, 0.20 × 2, 0.14 × 2, 0.10, 0.00. These 5f orbitals are found without spin–orbit coupling, which would mix them, so the real states are combinations of them.", "The electrons with a U may settle in several states, and this is the lowest that a search found in this cell.", "Its band edges weren't searched for again with spin–orbit coupling, so its gap with that may be too wide."]}, "run_times": {"relaxation_and_ground_state": ["The learned potential PET-OMat, first guess at the structure, which DFT may not use (20 atoms): 10 s on 4 vCPUs (Intel Xeon).", "r²SCAN+U single point, 10 runs: from 21 s (20 atoms, 3×3×3 k-mesh, light settings) to 2.3 min (40 atoms, 16 k-points, spin-polarised, light settings) on 4 vCPUs (Intel Xeon), summing to 12 min.", "r²SCAN+U single point, 4 runs (spin-polarised): from 16 s (40 atoms, 3×3×3 k-mesh, light settings) to 91 s (40 atoms, 54 k-points) on 16 vCPUs (Intel Xeon), summing to 2.6 min.", "r²SCAN+U search for the lowest filling of the orbitals, 2 runs (spin-polarised, light settings): 55 s (40 atoms, 4 k-points) and 3.4 min (20 atoms, 2×2×2 k-mesh) on 4 vCPUs (Intel Xeon).", "r²SCAN+U relaxation (20 atoms, 3×3×3 k-mesh, spin-polarised, 6 steps): 24 s on 16 vCPUs (Intel Xeon).", "r²SCAN+U single point with band energies, 3 runs (40 atoms, spin-polarised): from 56 s (3×3×3 k-mesh, bands at 10 k-points) to 1.7 min (54 k-points, bands at 27 k-points) on 16 vCPUs (Intel Xeon), summing to 4.1 min.", "r²SCAN+U+SOC single point with band energies (40 atoms, 3×3×3 k-mesh, bands at 10 k-points): 9.5 min on 16 vCPUs (AMD EPYC).", "Together these used 5.5 vCPU-hours."]}}